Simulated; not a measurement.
{"film": "amorphous In–Ga–Zn oxide (In:Ga:Zn = 3:1:2)", "defect": "one added H", "series": "Added H atoms in amorphous In–Ga–Zn oxide (In:Ga:Zn = 3:1:2), from site to site", "method": "Plane-wave PAW DFT in our DFT code, at the one k-point (¼, ¼, ¼) and at the film's own fixed lattice. r²SCAN found the structures, with the middle of a smooth cutoff at 330 eV in the searches and then at 540 eV. HSE06, DD-PBE0 and HISS are single points at those structures, at 510 eV. DD-PBE0 has 1/ε∞ = 0.26 of exact exchange, by the film's calculated ε∞, and HISS is a double range-separated hybrid. An even number of electrons was relaxed without spin, and then tested for a lower magnetic state in r²SCAN, but in the hybrids only at saddles with a narrow gap. \"HSE06, relaxed\" is no single point, but has each structure converged again in HSE06. At each charge DFT relaxed starting structures about the site, and for a full shell that stayed there a learned potential proposed more. The lowest form at the site was taken, which needn't be the lowest in the cell. Where hops were searched, it then settled, step by step, into any lower minimum that it reaches with its electrons kept, either over less than 0.2 eV or, if that minimum is no hop away, by a way no higher than its lowest hop. Values are for the settled form unless they say otherwise. H was searched throughout one sphere, of radius 3.5 Å about an O, so its forms lie at different places. At +1 it's a hydroxyl. At −1 it was searched as H⁻ on metal, and separately as a hydroxyl beside two electrons that metals trap within 4.2 Å of the H, and a level takes the lower of those in each method unless it says otherwise. That second search mostly began by drawing two metals together as the O between them made way. It had no learned potential, hops or settling, so how fast its form arises is unknown, and charge 0 wasn't started from it. A hop moves an O or H by over 1.5 Å to another site, or changes what an H is bonded to. It keeps any trapped electrons at every minimum and saddle on its way, and in r²SCAN has a barrier back of at least 0.15 eV. Its barrier is r²SCAN's highest saddle over the start, with no zero-point energy or correction for images. Where it has several, those within 0.1 eV of that one were tested too, and some lower ones, as where its prefactor is large. Its rate adds the waiting time over any of them that lengthens the wait by a quarter or more in some method. An untested one may still be the slowest. A rate is along that one way, and counts no time in any minimum but the start. A hop's end may fall further. A single hop may be undone, so these aren't the activation energies of diffusion. Climbing-image nudged elastic bands (NEBs) ran towards the likeliest neighbouring minima. A saddle was sought at each hump, and any that converged was relaxed down both sides, until saddles, or NEBs with no hump, joined the two ends, or a few rounds had run. The lowest hops found are given, with each sort of end in turn. Rates are from harmonic transition-state theory with quantum modes and no thermal expansion, times Skodje and Truhlar's tunnelling factor for a parabolic barrier. A prefactor is one saddle's rate divided by exp(−barrier/kT), so it includes the zero-point energy, which the barrier leaves out. Every method's rate has r²SCAN's prefactor, in which any other mode within 15 cm⁻¹ of zero counts as 15. The modes are the whole cell's, at the lower cutoff. Structures and charges are r²SCAN's. In, Ga and Zn count as bonded to O within 2.65, 2.35 and 2.5 Å, and to H within 2.45, 2.2 and 2.25. A bond to O is broken or made if it passes that by 0.15 Å on both sides. Coordinates are in Å from the O, the vacant site, the H or the middle of two H.", "film's_making": "The film is modelled by 7 cubic, periodic and stoichiometric cells of 168 atoms, with no surface and no hydrogen of their own. A learned potential cooled each from a melt, at 10 K/ps from 1,900 to 700 K, at no pressure. 1 more of this film's cells was dropped for beginning to crystallise. r²SCAN relaxed the cells to zero pressure, though a cube keeps a shear stress of about 1 GPa, and aged them: it put a vacancy (neutral, and +2) or a proton at each O, or a hydride beside each metal atom, relaxed, undid that and relaxed again, and kept any form that was over 0.04 eV lower with no O–O or metal–metal bond. A wider search can still find lower ones. A sputtered or ALD film isn't made so, and its structure may differ.", "known_errors": "At 34 sites r²SCAN's search was repeated with twice the effort and another seed. Of their 50 lowest barriers, 37 stayed within 0.05 eV. The rest moved by a median of 24%, and three several-fold, mostly as the defect began in another form. At the full cutoff and with opposite finite differences, 12 hops' r²SCAN prefactors moved by 0.08 of a decade (root mean square; 20%), but the harmonic approximation itself wasn't tested. Converged again in cells eight times as large, in r²SCAN at the lower cutoff, 61 barriers moved by 0.10 eV (root mean square; 12% of their mean), and most where the defect rearranges the film widely. Nine more had saddles whose filled level lay over r²SCAN's conduction edge or within 0.3 eV of it, and at least four of those ionised. Even with their electrons kept at the defect, the nine fell by 25% on average (17% in HSE06 at those structures), and two by over 75%. At the same structures, 31 r²SCAN barriers differed in VASP by 0.05 eV (root mean square; 6%). Against the RPA at the same structures, 36 barriers of defects with H were on average 12% lower in r²SCAN, and 7 to 8% in HSE06 and DD-PBE0, while HISS's scattered by 12%. For 24 of bare vacancies, the root mean square difference was 5% in HSE06 and DD-PBE0, 10% in r²SCAN and 14% in HISS. ", "lab_check": "We found no measurement of single hops in a film, or of H⁻'s, so only H⁺'s long-range diffusion was tested. For H⁺ in crystalline In₂O₃, HSE06's diffusivity at 450 °C was 6 times the measured one, within our bar of 30 times, but its activation energy was 44% (0.21 eV) too high, which misses our bar of 25%. In amorphous InGaZnO₄, HSE06's diffusivity (a geometric mean of eight cells) was off from four measured ones by a factor of 12 (from the logarithms' root mean square), within the bar of 30, being about 12 times too low at 100 °C and 19 times too high at 400. Its activation energy was 54% (0.44 eV) over the slope through those four, which misses the bar of 25%, and the other methods' were 46 to 68% over. The search was widened after the first comparison, in which HSE06 had a factor of 14 and 61%. The four are from one study, by way of a later paper's figure, of films rich in H whose ratio we took to be 1:1:1, and don't lie on one line: deuterium's slope up to 200 °C is 0.89 eV, and H's from 300 °C is 1.29. In crystalline ZnO, where we set no bar as measured slopes disagree, HSE06's diffusivity at 300 °C was about 85 times two measured ones, which traps may lower. Models of films' anneals and transistors' drift that were built on like calculations have missed their tests against measurements.", "cell": {"atoms": "In36 Ga12 Zn24 O96", "side_Å": 12.89, "film's_density_g/cm³": 6.19}, "site": "cell 7, site 112, an O that was chosen at random, apart from its cell's others", "charges": [{"charge": "+1", "start": {"hydrogen_is": "a hydroxyl", "hydrogen": [{"nearest_O_Å": 1.005, "next_O_Å": 1.62, "between_those_O_Å": 2.59, "nearest_O's_metals": "In at 2.08 Å (6 O), In at 2.13 Å (6 O), Zn at 2.15 Å (5 O)", "Bader_charge_e": 0.63}]}, "search": "30 relaxations at neighbouring places, 20 NEBs and 23 saddles", "hops": [{"hop": "the proton moves to another O", "saddles_on_the_way": 1, "H_moves_Å": [1.42], "film's_change": {"furthest_move": "Ga by 0.35 Å"}, "saddle": {"its_unstable_mode_moves_most": "H", "hydrogen": [{"nearest_O_Å": 1.194, "next_O_Å": 1.28, "between_those_O_Å": 2.43, "nearest_O's_metals": "In at 2.17 Å (5 O), In at 2.25 Å (6 O), In at 2.36 Å (6 O), In at 2.54 Å (6 O)", "Bader_charge_e": 0.61}], "atoms_within_3.5_Å_of_the_moving_H_xyz": "H 0.00 0.00 0.00; O 0.65 0.87 -0.49; O -0.38 -0.85 0.89; In 1.63 -0.59 1.35; O -0.32 -1.53 -1.85; In -2.04 0.04 1.72; In 0.21 1.01 -2.61; In 0.10 2.75 0.62; O -2.81 -0.04 -0.33; O 0.90 1.43 2.46; O 2.29 -1.96 -0.39; O -1.84 2.16 1.09; Zn -2.40 1.79 -0.95; Ga -0.56 -3.17 -0.96; In 2.82 1.78 -0.67; In -2.40 -1.21 -2.12; O -1.89 0.83 -2.78", "imaginary_wavenumber_cm⁻¹": 1020}, "end": {"hydrogen_is": "a hydroxyl", "hydrogen": [{"nearest_O_Å": 0.992, "next_O_Å": 1.92, "between_those_O_Å": 2.75, "nearest_O's_metals": "In at 2.21 Å (5 O), In at 2.31 Å (6 O), In at 2.38 Å (6 O), In at 2.60 Å (6 O)", "Bader_charge_e": 0.63}]}, "end_over_the_start_eV": {"r²SCAN": 0.82, "HSE06": 0.82, "DD-PBE0": 0.81, "HISS": 0.82, "HSE06, relaxed": 0.8}, "barrier_eV": {"r²SCAN": 0.99, "HSE06": 1.03, "DD-PBE0": 1.04, "HISS": 1.12, "HSE06, relaxed": 1.02}, "barrier's_range_across_methods": {"eV": 0.13, "percent_of_their_mean": 12}, "zero-point_change_eV": -0.14, "rates": {"100 °C": {"prefactor_THz": 9000.0, "log10_of_the_rate_per_second": {"r²SCAN": 2.6, "HSE06": 2.1, "DD-PBE0": 1.9, "HISS": 0.9, "HSE06, relaxed": 2.2}, "range_in_decades": 1.7, "H's_rate_over_D's": 2.7}, "250 °C": {"prefactor_THz": 3400.0, "log10_of_the_rate_per_second": {"r²SCAN": 6.0, "HSE06": 5.6, "DD-PBE0": 5.5, "HISS": 4.8, "HSE06, relaxed": 5.7}, "range_in_decades": 1.2, "H's_rate_over_D's": 2.1}, "400 °C": {"prefactor_THz": 2100.0, "log10_of_the_rate_per_second": {"r²SCAN": 7.9, "HSE06": 7.6, "DD-PBE0": 7.6, "HISS": 7.0, "HSE06, relaxed": 7.7}, "range_in_decades": 1.0, "H's_rate_over_D's": 1.9}}, "notes": ["Its prefactor is unusually large, as the modes are much softer at the saddle. The harmonic rate may be too high."]}, {"hop": "the proton moves to another O", "saddles_on_the_way": 1, "at_the_highest": "H turns on its O", "H_moves_Å": [3.36], "film's_change": {"furthest_move": "O by 0.95 Å", "move_over_0.5_Å": "1 O", "bonds_broken": "1 In–O and 1 Zn–O", "bonds_made": "1 Zn–O"}, "saddle": {"its_unstable_mode_moves_most": "H", "hydrogen": [{"nearest_O_Å": 0.956, "next_O_Å": 2.11, "between_those_O_Å": 2.82, "nearest_O's_metals": "In at 2.05 Å (5 O), In at 2.10 Å (6 O)", "Bader_charge_e": 0.54}], "atoms_within_3.5_Å_of_the_moving_H_xyz": "H 0.00 0.00 0.00; O 0.12 0.84 -0.44; Zn 0.38 -1.63 1.11; O -1.41 -0.53 1.48; O 1.86 -0.41 1.26; O 0.90 -2.05 -0.77; In -1.42 1.91 0.38; In 2.18 1.21 -0.26; Ga 0.15 -1.48 -2.31; O -1.69 -1.35 -2.01; In -2.46 -1.65 0.06; O 0.40 0.19 -3.16; O -2.16 1.75 -1.67; O -0.76 -3.21 0.86; O 2.99 -0.23 -1.78", "imaginary_wavenumber_cm⁻¹": 324}, "end": {"hydrogen_is": "a hydroxyl", "hydrogen": [{"nearest_O_Å": 0.994, "next_O_Å": 1.74, "between_those_O_Å": 2.71, "nearest_O's_metals": "Zn at 1.93 Å (4 O), Zn at 2.00 Å (4 O), In at 2.46 Å (6 O)", "Bader_charge_e": 0.61}]}, "end_over_the_start_eV": {"r²SCAN": 0.45, "HSE06": 0.35, "DD-PBE0": 0.34, "HISS": 0.23, "HSE06, relaxed": 0.34}, "barrier_eV": {"r²SCAN": 1.12, "HSE06": 1.16, "DD-PBE0": 1.16, "HISS": 1.19, "HSE06, relaxed": 1.15}, "barrier's_range_across_methods": {"eV": 0.07, "percent_of_their_mean": 6}, "zero-point_change_eV": -0.03, "rates": {"100 °C": {"prefactor_THz": 190.0, "log10_of_the_rate_per_second": {"r²SCAN": -0.9, "HSE06": -1.3, "DD-PBE0": -1.4, "HISS": -1.8, "HSE06, relaxed": -1.2}, "range_in_decades": 1.0, "H's_rate_over_D's": 1.2}, "250 °C": {"prefactor_THz": 210.0, "log10_of_the_rate_per_second": {"r²SCAN": 3.5, "HSE06": 3.2, "DD-PBE0": 3.1, "HISS": 2.8, "HSE06, relaxed": 3.3}, "range_in_decades": 0.7, "H's_rate_over_D's": 1.2}, "400 °C": {"prefactor_THz": 230.0, "log10_of_the_rate_per_second": {"r²SCAN": 6.0, "HSE06": 5.7, "DD-PBE0": 5.7, "HISS": 5.4, "HSE06, relaxed": 5.8}, "range_in_decades": 0.5, "H's_rate_over_D's": 1.2}}}, {"hop": "the proton moves to another O", "saddles_on_the_way": 2, "H_moves_Å": [2.12], "film's_change": {"furthest_move": "In by 0.43 Å", "bonds_broken": "1 In–O"}, "saddle": {"its_unstable_mode_moves_most": "H", "hydrogen": [{"nearest_O_Å": 1.218, "next_O_Å": 1.25, "between_those_O_Å": 2.44, "nearest_O's_metals": "Ga at 1.95 Å (5 O), In at 2.17 Å (5 O), In at 2.36 Å (6 O)", "Bader_charge_e": 0.6}], "atoms_within_3.5_Å_of_the_moving_H_xyz": "H 0.00 0.00 0.00; O -0.98 -0.05 -0.72; O 1.13 -0.19 0.50; In 0.56 -0.64 -2.11; Ga -1.53 -1.84 -0.17; In 0.40 1.31 2.10; O -1.52 0.62 1.95; O -0.07 2.64 0.37; Zn 1.12 -1.92 1.67; O -0.78 -2.26 1.43; O -0.75 -2.38 -1.80; O 0.57 1.38 -2.70; In 3.19 -0.17 -0.29; In -0.63 2.70 -1.71; O 0.42 -0.54 3.33; Zn -1.43 -1.07 2.92; In -3.25 0.41 -1.19", "imaginary_wavenumber_cm⁻¹": 1109}, "end": {"hydrogen_is": "a hydroxyl", "hydrogen": [{"nearest_O_Å": 0.984, "next_O_Å": 1.85, "between_those_O_Å": 2.82, "nearest_O's_metals": "Zn at 2.16 Å (6 O), In at 2.24 Å (5 O), In at 2.38 Å (6 O)", "Bader_charge_e": 0.58}]}, "end_over_the_start_eV": {"r²SCAN": 0.91, "HSE06": 0.89, "DD-PBE0": 0.9, "HISS": 0.9, "HSE06, relaxed": 0.88}, "barrier_eV": {"r²SCAN": 1.19, "HSE06": 1.2, "DD-PBE0": 1.21, "HISS": 1.26, "HSE06, relaxed": 1.19}, "barrier's_range_across_methods": {"eV": 0.07, "percent_of_their_mean": 6}, "zero-point_change_eV": -0.12, "rates": {"100 °C": {"prefactor_THz": 4400.0, "log10_of_the_rate_per_second": {"r²SCAN": -0.4, "HSE06": -0.5, "DD-PBE0": -0.7, "HISS": -1.3, "HSE06, relaxed": -0.4}, "range_in_decades": 0.9, "H's_rate_over_D's": 4.9}, "250 °C": {"prefactor_THz": 1300.0, "log10_of_the_rate_per_second": {"r²SCAN": 3.6, "HSE06": 3.6, "DD-PBE0": 3.5, "HISS": 3.0, "HSE06, relaxed": 3.7}, "range_in_decades": 0.7, "H's_rate_over_D's": 2.9}, "400 °C": {"prefactor_THz": 700.0, "log10_of_the_rate_per_second": {"r²SCAN": 5.9, "HSE06": 5.9, "DD-PBE0": 5.8, "HISS": 5.4, "HSE06, relaxed": 5.9}, "range_in_decades": 0.5, "H's_rate_over_D's": 2.3}}}], "notes": ["It also shifts to and from a neighbouring place, over less than 0.2 eV and with too low a barrier back to count as a hop."]}, {"charge": "−1", "start": {"hydrogen_is": "H on metal", "hydrogen": [{"nearest_O_Å": 2.41, "its_metals": "Zn at 1.70 Å (3 O), In at 1.91 Å (5 O), In at 2.18 Å (5 O)", "Bader_charge_e": -0.48}]}, "search": "22 relaxations at neighbouring places, 16 NEBs and 20 saddles", "ionising": "It can give electrons to the conduction band, as it becomes a hydroxyl. In r²SCAN the lowest such way found has its top 0.31 eV over the start. That is only an upper bound, and has no rate, since the band lies well over its true edge at this k-point. That way is lower than any hop that was found at this charge, so in r²SCAN it would probably ionise first.", "hops": [{"hop": "H moves among the metals", "saddles_on_the_way": 2, "H_moves_Å": [3.83], "film's_change": {"furthest_move": "O by 1.20 Å", "move_over_0.5_Å": "5 O, 1 Zn and 1 In", "bonds_broken": "1 In–O and 1 Zn–O", "bonds_made": "3 In–O and 3 Zn–O"}, "saddle": {"its_unstable_mode_moves_most": "O", "hydrogen": [{"nearest_O_Å": 2.227, "its_metals": "Zn at 1.80 Å (4 O), In at 1.98 Å (6 O), Ga at 2.12 Å (4 O)", "Bader_charge_e": -0.44}], "moving_O's_metals": "In at 2.09 Å (6 O), In at 2.10 Å (6 O), In at 2.13 Å (6 O)", "atoms_within_3.5_Å_of_the_moving_O_xyz": "O 0.00 0.00 0.00; In 0.71 0.29 -1.94; In 0.73 -1.08 1.65; In -1.91 0.91 -0.25; H -1.98 -0.76 -1.31; O -1.01 1.58 -2.09; Zn -1.99 -2.03 -0.04; O -1.26 -1.70 1.92; O 2.21 -1.30 -1.32; O 0.43 0.87 2.78; O -2.19 1.61 1.72; O 1.51 2.29 -1.70; O 2.76 -0.57 1.68; O 1.41 -2.94 0.61; In -0.07 2.83 1.78; O -0.97 3.31 -0.12; In 0.83 -3.08 -1.42", "imaginary_wavenumber_cm⁻¹": 141}, "end": {"hydrogen_is": "H on metal", "hydrogen": [{"nearest_O_Å": 2.19, "its_metals": "Ga at 1.62 Å (4 O), In at 1.86 Å (6 O), Zn at 2.05 Å (4 O)", "Bader_charge_e": -0.46}]}, "end_over_the_start_eV": {"r²SCAN": 0.2, "HSE06": 0.36, "DD-PBE0": 0.38, "HISS": 0.62, "HSE06, relaxed": 0.36}, "barrier_eV": {"r²SCAN": 0.76, "HSE06": 0.83, "DD-PBE0": 0.84, "HISS": 1.04, "HSE06, relaxed": 0.82}, "barrier's_range_across_methods": {"eV": 0.27, "percent_of_their_mean": 32}, "zero-point_change_eV": -0.09, "rates": {"100 °C": {"prefactor_THz": 350.0, "log10_of_the_rate_per_second": {"r²SCAN": 4.2, "HSE06": 3.3, "DD-PBE0": 3.2, "HISS": 0.6, "HSE06, relaxed": 3.5}, "range_in_decades": 3.7, "H's_rate_over_D's": 1.2}, "250 °C": {"prefactor_THz": 230.0, "log10_of_the_rate_per_second": {"r²SCAN": 7.0, "HSE06": 6.4, "DD-PBE0": 6.3, "HISS": 4.4, "HSE06, relaxed": 6.5}, "range_in_decades": 2.6, "H's_rate_over_D's": 1.2}, "400 °C": {"prefactor_THz": 190.0, "log10_of_the_rate_per_second": {"r²SCAN": 8.6, "HSE06": 8.1, "DD-PBE0": 8.0, "HISS": 6.5, "HSE06, relaxed": 8.1}, "range_in_decades": 2.0, "H's_rate_over_D's": 1.1}}}]}], "note_on_the_runs": "A run of rough relaxations has up to four, with the time of all and the steps of the longest.", "run_times": ["rough r²SCAN relaxations of a search, in our DFT code, 15 runs (169 atoms): 154 to 655 s each on 8 vCPUs (AMD EPYC).", "rough r²SCAN bands, with their saddles and descents, in our DFT code, 36 runs (169 atoms): 130 to 2,466 s each on 8 vCPUs (AMD EPYC).", "r²SCAN saddle search and single point, in our DFT code, 5 runs (169 atoms): 246 to 330 s each on 8 vCPUs (AMD EPYC).", "single points in HSE06, DD-PBE0, HISS, with the search for lower states, in our DFT code, 8 runs (169 atoms): 38 to 68 s each on one H200.", "HSE06 saddle search and single point, in our DFT code, 4 runs (169 atoms): 29 to 39 s each on one H200.", "r²SCAN relaxation and single point, in our DFT code, 4 runs (169 atoms): 206 to 280 s each on 8 vCPUs (AMD EPYC).", "HSE06 relaxation and single point, in our DFT code, 4 runs (169 atoms): 22 to 26 s each on one H200.", "the whole cell's rough r²SCAN force constants, by finite differences, in our DFT code, 6 runs (169 atoms): 171 to 218 s each on one H200."]}